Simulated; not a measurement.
{"formula": "IrSb", "space_group": "P6_3/mmc", "property": "electric field gradients and quadrupole couplings", "method": {"name": "r²SCAN", "program": "dft", "known_error": "These runs use's own PAW data, which differ from the ground state's."}, "notes": ["The gradients are for atoms at rest. Vzz is the tensor's principal value of largest size. A coupling is the size of eQVzz/h, for the isotope's tabulated quadrupole moment Q (Stone, IAEA, INDC(NDS)-0833, 2021).", "Spin–orbit coupling is left out, which can move the gradients at and beside Ir and Sb. In our tests it moved some heavy elements' by next to nothing, and Bi's in Bi₂Se₃ by over half."], "caution": "Some of these results are doubtful; see the notes after them.", "values": {"sites": {"Ir": {"Vzz_1e21_V_per_m2": -12.9, "asymmetry": 0.0, "Vzz_axis": "along c (towards a neighbouring Ir)", "isotope": "191Ir", "quadrupole_coupling_size_MHz": 254, "highest_NQR_line_MHz": 127}, "Sb": {"Vzz_1e21_V_per_m2": 5.13, "asymmetry": 0.0, "isotope": "121Sb", "quadrupole_coupling_size_MHz": 67.3, "highest_NQR_line_MHz": 20.2}}}, "structure": {"cell": {"a": 4.029, "c": 5.561}, "sites": [["Ir", "2a", 0, 0, 0], ["Sb", "2c", "1/3", "2/3", 0.25]], "relaxed_in": "r²SCAN", "starting_structure": "a calculated one from the Materials Project"}, "ground_state": {"method": "r²SCAN", "program": "dft", "energy_above_hull_meV_per_atom": 95, "magnetic_order": "none"}, "notes_on_the_results": {"notes": ["By Löwdin's projections in the DFT code, Ir's d orbitals hold 8.23 electrons, and dxy + dx²−y² − (dxz + dyz)/2 − dz² is +0.13, with z along the axis of Vzz. These counts move charge from anions to cations, so they compare only between sites with like neighbours, and to about 0.03 electron. A positive imbalance makes Vzz more positive, but uneven p orbitals, which aren't counted, often outweigh it.", "The gradient at Ir is less sure than the known error says.", "At Sb, a coarser mesh of k-points may change the gradient by up to a quarter, or by 0.04 × 10²¹ V/m² where it is small."]}, "run_times": {"this_property": ["r²SCAN single point with electric field gradients (4 atoms, 15,680 k-points): 40 s on 4 vCPUs (Intel Xeon).", "r²SCAN single point with electric field gradients on a coarser k-mesh as a check (4 atoms, 6,000 k-points): 62 s on 4 vCPUs (Intel Xeon).", "r²SCAN single point (4 atoms, 3,468 k-points): 13 s on 4 vCPUs (AMD EPYC).", "Together these used 7.7 vCPU-minutes."]}}